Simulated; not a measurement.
{"material": "amorphous SiO₂/largely crystalline HfO₂ with an oxide layer of 75% U and 25% Te", "family": "dipole layers between amorphous silica and largely crystalline hafnia", "design": {"dopant": "Te", "codopant": "U", "share": 75}, "added_cations_1e14_per_cm2": {"Te": 1.81, "U": 5.44}, "method": "Learned potentials made this structure. NEP89 quenched the two films, and PET-MAD relaxed them, and then, with every mass set to 25 u, melted the middle of the stack at 5000 K, held it at 3200 K for 4.5 ps, cooled it to 1400 K in 9 ps and then to 100 K, and relaxed it. r²SCAN at 500 eV (PAW, Γ point, dipole correction) then relaxed it for up to 12 steps, towards 0.12 eV/Å. Atoms tagged 0 stayed where the potentials put them, and those tagged 2 moved as one body. The undoped stacks' and crystalline oxides' values were calculated beforehand in the DFT code, with the same PAW files. A threshold shift is the vacuum step of a blank, which is the same stack with a layer of HfO₂, less this stack's.", "check_against_measurements": "This method missed its check: for six elements, differences between mean shifts were 0.32 V off, where 0.25 was allowed and predicting no change gives 0.44. That supports a large change's direction, and not its size. The other quantities are unchecked. No measured shift was compared for Te. No measured shift was compared for U.", "limits": "There is no silicon channel, gate metal or fixed charge, and the layer was put at the interface by hand. The potentials have no explicit long-range electrostatics. PET-MAD's energies favour large dipoles more than r²SCAN's do, so it probably exaggerates differences between layers. The slab's free faces can set its gap. The melt's height is fixed by an assumed volume for each oxide, which the added thickness mostly repeats.", "note": "This is one small glass. Its step scatters from glass to glass by 0.6 to 1.2 V, depending on the layer, so only the mean of many is a prediction. A state's shares are as the DFT code divides it among the atoms, and another division would give other shares.", "zero_of_the_shifts": "The blank only adds HfO₂ to HfO₂, which should shift nothing, yet its vacuum step lies 0.26 ± 0.05 V from that of the stack with no layer, for an unknown cause. So the zero of these shifts is unsure by about that much, and those from the blank were mostly more negative than the measured ones.", "threshold_shift_of_all_cells_V": {"mean": -0.305, "standard_error": 0.071, "cells": 121, "mean_from_the_stack_with_no_layer": -0.029}, "r2SCAN": {"vacuum_step_hafnia_less_silica_eV": -1.36, "slab_gap_eV": 1.202, "highest_filled_state_shares": {"O": 0.8, "Si": 0.0, "Hf": 0.05, "Te": 0.15, "U": 0.0}, "lowest_empty_state_shares": {"O": 0.08, "Si": 0.0, "Hf": 0.0, "Te": 0.0, "U": 0.92}, "threshold_shift_V": 0.444, "largest_force_left_eV_per_angstrom": 0.101, "dopants": {"Te": {"effective_coordination_number": 3.51, "oxygen_bond_angstrom": 1.956, "share_of_its_oxygens_on_Si": 0.14, "share_of_its_oxygens_on_Hf": 0.71}, "U": {"effective_coordination_number": 4.58, "oxygen_bond_angstrom": 2.028, "share_of_its_oxygens_on_Si": 0.21, "share_of_its_oxygens_on_Hf": 0.57}}, "Si_O_Si_bridges": 42, "oxygens_on_one_Si": 12, "O_O_bonds": 0}, "structure_from_the_learned_potentials": {"cell_angstrom": [10.5, 10.5, 31.0], "elements": "O O O O O O O O O O Si O O Si O Si O Si Si Si O O Si O Si Si O O O O O O O O O Si Si Si Si O O O O Si Si Si Si O O O O O O Si O Si Si Si O Si Si O O O Si O O O O O O O O O Hf O O Hf O O O O Hf Hf O Hf Hf O O O O O O O Hf Hf Hf O O O Hf O O O O Hf O O O O O Hf Hf O O O O Hf O O O Hf Hf O O Hf Hf O O O Hf O Hf O O Hf Hf O Hf O Hf O O O O Te U Te U O U O O U O O O O O U O O O O O O O O O O U O O O", "tags": "111111010110011001101100110001111110100000001100101011010100010101000000212212122222111121121111122112211112221212222211212122112222211111212211111111111111111111111111111111", "positions_angstrom": [[7.514, 6.336, 16.891], [8.602, 9.692, 17.298], [8.765, 10.232, 10.811], [1.11, 2.177, 11.759], [9.873, 3.656, 10.42], [1.812, 10.412, 13.153], [4.453, 9.65, 7.022], [8.418, 0.84, 13.427], [8.537, 1.467, 6.573], [2.639, 8.674, 16.023], [4.625, 5.495, 12.339], [7.376, 3.233, 5.26], [0.946, 4.693, 7.262], [4.708, 2.683, 13.289], [5.743, 0.154, 10.854], [6.876, 3.673, 9.183], [5.668, 2.308, 6.785], [7.173, 1.332, 14.389], [0.945, 3.329, 10.649], [7.638, 4.477, 6.301], [7.549, 4.716, 10.232], [6.969, 2.119, 9.656], [7.037, 1.801, 6.045], [3.736, 7.984, 9.08], [0.92, 9.427, 12.262], [10.068, 10.179, 9.824], [4.227, 7.091, 6.674], [0.634, 2.072, 6.853], [2.06, 8.692, 7.155], [7.203, 9.213, 12.578], [4.976, 3.92, 12.255], [4.186, 6.069, 10.876], [4.622, 9.262, 12.81], [1.645, 4.718, 11.186], [3.505, 5.708, 13.545], [10.15, 5.696, 7.285], [6.623, 6.53, 14.105], [1.544, 3.213, 7.591], [5.978, 0.838, 9.432], [6.539, 0.26, 5.668], [0.088, 8.867, 8.987], [5.784, 6.479, 8.65], [7.687, 3.846, 7.799], [4.573, 2.698, 7.911], [5.817, 9.299, 11.721], [4.874, 7.112, 9.839], [0.469, 8.68, 7.405], [9.09, 5.178, 6.16], [5.824, 8.113, 10.647], [5.279, 3.87, 8.825], [0.819, 10.214, 10.85], [10.352, 9.984, 6.63], [3.468, 1.852, 12.705], [8.579, 10.047, 12.433], [9.738, 0.863, 8.76], [1.924, 1.543, 13.034], [5.798, 6.813, 7.043], [9.149, 5.104, 10.238], [4.536, 1.378, 8.867], [9.944, 0.983, 7.159], [3.575, 8.362, 7.492], [5.992, 6.354, 12.644], [6.461, 5.6, 6.214], [2.149, 4.457, 16.124], [6.073, 9.755, 6.884], [6.015, 1.727, 13.327], [9.519, 5.755, 8.779], [6.605, 8.215, 6.733], [3.15, 3.108, 7.25], [6.627, 10.364, 8.3], [1.504, 2.949, 9.179], [10.481, 7.232, 6.888], [4.658, 1.314, 23.923], [7.774, 3.744, 18.429], [1.156, 8.035, 25.312], [1.153, 9.289, 23.729], [3.371, 7.854, 21.8], [6.404, 5.45, 24.212], [2.913, 0.164, 22.1], [1.158, 6.563, 23.925], [6.404, 4.076, 25.682], [8.152, 9.291, 23.729], [9.905, 5.452, 24.212], [4.657, 2.783, 25.314], [2.227, 2.751, 21.003], [1.32, 8.056, 21.921], [0.286, 6.213, 19.331], [6.682, 8.542, 18.718], [8.155, 6.566, 23.922], [3.597, 9.564, 19.574], [9.81, 7.703, 22.197], [1.159, 4.037, 23.732], [4.844, 4.326, 20.219], [6.574, 6.108, 19.628], [9.652, 2.768, 18.78], [1.193, 1.046, 21.326], [3.985, 4.926, 15.608], [2.907, 1.636, 25.74], [2.905, 4.077, 25.69], [3.785, 0.451, 15.212], [7.969, 1.196, 21.328], [9.901, 1.637, 25.739], [2.907, 6.887, 25.74], [5.95, 8.009, 21.394], [1.529, 7.911, 12.107], [7.282, 4.205, 16.505], [6.245, 5.183, 14.882], [6.405, 9.327, 25.688], [8.156, 1.319, 23.914], [4.656, 6.565, 23.921], [1.583, 7.12, 18.159], [9.903, 0.201, 24.213], [4.734, 6.332, 21.095], [6.404, 6.884, 25.739], [9.905, 6.887, 25.738], [4.662, 9.29, 23.727], [4.653, 4.038, 23.731], [2.905, 0.201, 24.212], [0.973, 9.739, 17.879], [9.882, 0.812, 22.15], [1.154, 1.314, 23.929], [4.595, 9.531, 21.551], [4.657, 8.035, 25.312], [6.396, 5.47, 22.069], [2.906, 9.328, 25.681], [8.155, 2.785, 25.308], [9.948, 9.865, 19.105], [0.207, 4.385, 18.717], [8.156, 4.043, 23.726], [6.41, 1.634, 25.737], [8.155, 8.035, 25.313], [9.904, 4.078, 25.684], [6.408, 0.198, 24.212], [5.637, 1.02, 18.294], [9.688, 6.056, 11.432], [0.554, 3.491, 15.549], [7.227, 4.229, 20.519], [5.9, 7.839, 14.8], [1.155, 2.786, 25.316], [8.352, 9.528, 20.824], [2.906, 5.448, 24.217], [9.9, 9.328, 25.684], [4.992, 9.229, 17.021], [6.499, 2.567, 21.29], [10.031, 2.428, 16.851], [9.366, 6.83, 15.698], [5.737, 6.814, 17.892], [3.972, 3.321, 21.619], [0.982, 6.009, 12.694], [1.256, 6.376, 20.952], [8.141, 7.584, 21.085], [6.238, 0.143, 22.053], [8.837, 5.729, 20.759], [4.646, 9.409, 14.938], [3.291, 5.118, 22.048], [4.195, 7.01, 19.198], [1.338, 2.119, 14.407], [4.384, 3.204, 14.766], [9.528, 7.825, 19.276], [6.923, 10.443, 17.696], [9.919, 9.256, 12.898], [0.364, 1.264, 19.532], [8.887, 2.997, 20.74], [0.361, 6.908, 14.48], [7.505, 2.535, 15.419], [9.353, 4.917, 15.852], [0.874, 9.517, 20.657], [4.242, 6.784, 16.529], [8.229, 6.845, 14.151], [0.404, 4.455, 13.611], [2.812, 8.791, 17.915], [5.404, 4.636, 17.191], [8.335, 0.896, 19.228], [6.621, 0.102, 15.328]]}, "structure_after_r2SCAN": {"cell_angstrom": [10.5, 10.5, 31.0], "elements": "O O O O O O O O O O Si O O Si O Si O Si Si Si O O Si O Si Si O O O O O O O O O Si Si Si Si O O O O Si Si Si Si O O O O O O Si O Si Si Si O Si Si O O O Si O O O O O O O O O Hf O O Hf O O O O Hf Hf O Hf Hf O O O O O O O Hf Hf Hf O O O Hf O O O O Hf O O O O O Hf Hf O O O O Hf O O O Hf Hf O O Hf Hf O O O Hf O Hf O O Hf Hf O Hf O Hf O O O O Te U Te U O U O O U O O O O O U O O O O O O O O O O U O O O", "tags": "111111010110011001101100110001111110100000001100101011010100010101000000212212122222111121121111122112211112221212222211212122112222211111212211111111111111111111111111111111", "positions_angstrom": [[7.767, 6.396, 16.818], [8.764, 9.729, 17.186], [8.788, 10.19, 10.79], [1.167, 2.224, 11.753], [9.889, 3.668, 10.44], [1.937, 10.462, 13.066], [4.453, 9.65, 7.022], [8.51, 0.876, 13.352], [8.537, 1.467, 6.573], [2.833, 8.871, 15.845], [4.759, 5.585, 12.346], [7.376, 3.233, 5.26], [0.946, 4.693, 7.262], [4.826, 2.765, 13.248], [5.776, 0.17, 10.868], [6.876, 3.673, 9.183], [5.668, 2.308, 6.785], [7.275, 1.378, 14.301], [0.961, 3.352, 10.635], [7.638, 4.477, 6.301], [7.562, 4.715, 10.236], [6.972, 2.119, 9.653], [7.037, 1.801, 6.045], [3.736, 7.984, 9.08], [0.998, 9.486, 12.208], [10.085, 10.184, 9.804], [4.227, 7.091, 6.674], [0.634, 2.072, 6.853], [2.06, 8.692, 7.155], [7.26, 9.23, 12.585], [5.135, 4.02, 12.248], [4.252, 6.137, 10.907], [4.684, 9.199, 12.764], [1.682, 4.77, 11.122], [3.642, 5.773, 13.559], [10.15, 5.696, 7.285], [6.765, 6.619, 14.104], [1.544, 3.213, 7.591], [5.978, 0.838, 9.432], [6.539, 0.26, 5.668], [0.088, 8.867, 8.987], [5.784, 6.479, 8.65], [7.687, 3.846, 7.799], [4.573, 2.698, 7.911], [5.89, 9.296, 11.689], [4.907, 7.152, 9.825], [0.469, 8.68, 7.405], [9.09, 5.178, 6.16], [5.91, 8.146, 10.58], [5.279, 3.87, 8.825], [0.846, 10.28, 10.81], [10.352, 9.984, 6.63], [3.566, 1.988, 12.62], [8.649, 10.05, 12.409], [9.738, 0.863, 8.76], [2.046, 1.595, 12.979], [5.798, 6.813, 7.043], [9.158, 5.108, 10.235], [4.536, 1.378, 8.867], [9.944, 0.983, 7.159], [3.575, 8.362, 7.492], [6.1, 6.483, 12.651], [6.461, 5.6, 6.214], [2.262, 4.498, 16.066], [6.073, 9.755, 6.884], [6.116, 1.79, 13.259], [9.519, 5.755, 8.779], [6.605, 8.215, 6.733], [3.15, 3.108, 7.25], [6.627, 10.364, 8.3], [1.504, 2.949, 9.179], [10.481, 7.232, 6.888], [4.842, 1.355, 23.756], [7.935, 3.761, 18.315], [1.34, 8.076, 25.146], [1.337, 9.33, 23.562], [3.559, 7.898, 21.657], [6.589, 5.492, 24.045], [3.092, 0.209, 21.937], [1.342, 6.605, 23.758], [6.588, 4.117, 25.516], [8.336, 9.332, 23.563], [10.09, 5.493, 24.046], [4.842, 2.825, 25.147], [2.38, 2.804, 20.814], [1.538, 8.089, 21.793], [0.338, 6.199, 19.288], [6.828, 8.627, 18.557], [8.339, 6.608, 23.755], [3.808, 9.67, 19.444], [9.984, 7.737, 22.06], [1.343, 4.079, 23.566], [5.013, 4.373, 20.095], [6.709, 6.136, 19.471], [9.822, 2.788, 18.654], [1.378, 1.077, 21.158], [4.068, 5.0, 15.55], [3.092, 1.677, 25.573], [3.089, 4.118, 25.524], [3.995, 0.586, 14.958], [8.142, 1.252, 21.241], [10.085, 1.678, 25.573], [3.092, 6.928, 25.573], [6.149, 8.067, 21.217], [1.588, 7.961, 12.02], [7.483, 4.247, 16.398], [6.454, 5.218, 14.815], [6.589, 9.368, 25.521], [8.34, 1.36, 23.747], [4.84, 6.607, 23.754], [1.661, 7.134, 18.073], [10.087, 0.242, 24.046], [4.909, 6.366, 20.97], [6.588, 6.926, 25.572], [10.09, 6.928, 25.572], [4.846, 9.331, 23.561], [4.837, 4.08, 23.564], [3.089, 0.242, 24.046], [1.168, 9.716, 17.804], [10.073, 0.851, 21.986], [1.339, 1.355, 23.762], [4.747, 9.605, 21.335], [4.841, 8.076, 25.145], [6.616, 5.564, 21.904], [3.09, 9.369, 25.514], [8.34, 2.826, 25.142], [10.092, 9.872, 18.994], [0.355, 4.416, 18.547], [8.34, 4.084, 23.56], [6.594, 1.675, 25.57], [8.339, 8.077, 25.147], [10.088, 4.12, 25.517], [6.592, 0.24, 24.045], [5.865, 1.22, 18.065], [9.74, 6.067, 11.425], [0.677, 3.536, 15.466], [7.419, 4.266, 20.383], [6.037, 7.831, 14.929], [1.34, 2.828, 25.15], [8.562, 9.561, 20.744], [3.091, 5.49, 24.05], [10.085, 9.37, 25.518], [5.046, 9.352, 16.962], [6.693, 2.65, 21.222], [10.136, 2.446, 16.72], [9.495, 6.883, 15.654], [5.905, 6.886, 17.759], [4.114, 3.347, 21.453], [1.055, 6.056, 12.611], [1.412, 6.41, 20.827], [8.288, 7.645, 21.063], [6.407, 0.191, 21.858], [9.031, 5.762, 20.596], [4.756, 9.471, 14.862], [3.454, 5.148, 21.892], [4.364, 7.112, 19.104], [1.494, 2.156, 14.374], [4.532, 3.283, 14.738], [9.631, 7.855, 19.175], [7.088, 10.524, 17.568], [10.014, 9.302, 12.883], [0.514, 1.272, 19.371], [9.072, 3.03, 20.601], [0.499, 6.923, 14.383], [7.627, 2.551, 15.356], [9.492, 4.962, 15.73], [1.04, 9.53, 20.532], [4.214, 6.841, 16.561], [8.372, 6.966, 14.121], [0.502, 4.484, 13.518], [2.936, 8.706, 17.802], [5.601, 4.798, 17.112], [8.468, 0.902, 19.123], [6.737, 0.13, 15.232]]}, "run_times": ["melt and quench of 2 cells with the learned potential PET-MAD, 64 runs (174 atoms): 2,227 to 6,177 s each on 4 vCPUs (AMD EPYC, Intel Xeon).", "r²SCAN relaxation, 127 runs (174 atoms): 573 to 6,241 s each on 16 vCPUs (AMD EPYC, Intel Xeon).", "HSE06 single point, 4 runs (174 atoms): 844 to 1,177 s each on 16 vCPUs (AMD EPYC)."]}